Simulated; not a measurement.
{"material": "amorphous HfO₂", "defect": "interstitial Ru", "method": "These results are calculated by density functional theory, in the hybrid HSE06 unless a key names another functional. The film is modelled by 6 periodic cells, with no surface, which were chosen from 12 for a low energy and a wide gap. First the learned potential PET-MAD-S 1.6 quenched them from the melt at about 70 K/ps, with springs to keep hot anions from pairing. r²SCAN then aged each by keeping whichever of over 100 local disturbances lowered it, and r²SCAN+rVV10 relaxed it to zero stress. Plain r²SCAN then relaxed its atoms once more. Each site is a random hollow of a cell. The film only relaxes about the defect, and isn't melted or annealed with it, so an impurity that was there during growth may be bonded otherwise. The search can move the defect by a bond or more, and to another place at each charge. Our plane-wave PAW DFT code relaxed each charge at fixed volume and spin, first in r²SCAN (500 eV) from distorted starts and from the neighbouring charges' structures, and then in HSE06 (450 eV) from the best of those, at Γ. Spin–orbit coupling and zero-point motion are left out. Charged cells have Kumagai and Oba's correction, and vertical levels that of Gake et al., both in our own code, with the film's dielectric constants from perturbation theory in r²SCAN, at Γ in one to three of its cells.", "known_error": "In our tests, mostly on vacancies, H and main-group guests in oxides and nitrides, a site's thermodynamic level in HSE06 moved by 0.05 eV in VASP at the same structures (root mean square), by 0.2 in a cell four times as large, and by 0.2 with 60% more starts, which moved a mean of six sites by 0.1. Most hardly moved, and a few by 1 eV or more. Those starts moved HSE06's vertical levels by 0.4 eV, and formation energies in both HSE06 and r²SCAN by 0.2, apart from two sites in Si₃N₄. Where we compared them, HSE06's gaps of such cells lay from about 1.5 eV under measured ones (SiO₂ and AlN) to about 1 over (Nb₂O₅), so whether a level near an edge is in a real film's gap isn't settled.", "check_against_measurements": "In HSE06, eleven vertical levels in amorphous oxides were 0.9 eV from measured absorption, photoemission and detrapping energies (root mean square), which misses our bar of 0.6, though an absorption also has the attraction that these leave out. The error in a change was 1.2 eV, against 2.1 for predicting none. HSE06's thermodynamic levels in two silicate glasses failed against redox potentials in melts: under 80% of pairs were in order, and changes were worse than predicting none. A melt compensates each charge and these cells don't, and the errors follow the defect's charge, by about 1 eV for each unit.", "definitions": "A level is the Fermi level at which two relaxed charges are equal in energy, whatever barrier lies between them. A vertical level keeps the atoms of its first charge, and has no attraction between electron and hole. Each method's edges are its own highest filled and lowest empty levels of the same cell with nothing added. They can be tail states, and they and the film's own traps can lie on the miscoordinated atoms that a fast quench leaves. U is the level at which a charge gains an electron less that at which it loses one. It is given only at sites where every carrier is on or beside the defect, and the spin on the Ru changes in both steps with no bond between anions made or broken, so its mean needn't be the difference of the mean levels. A carrier counts as spread if under about half of it lies in a sphere of 15 atoms' volume. So small a cell can't hold a shallow, hydrogen-like state. A state with no unpaired electron is spin-restricted. Each method has its own state of each charge, which is the lowest that it found, except that one with a spread carrier has to be 0.7 eV lower to count, and one with a carrier trapped elsewhere 0.5 eV. Charges that weren't tried can be lower, as the film itself can trap further carriers. A bond is any contact within 0.45 Å of the covalent radii's sum that no third atom bridges at over 80°. Formation energies have the Fermi level at the method's own valence edge, and exchange atoms with hcp Ru. They leave out what the glass itself gained, where undoing the defect shows a gain. If the Ru held all the change, its formal valence would be the charge. An atom's spin or share is that in its Voronoi cell.", "charges_tried": ["+4", "+3", "+2", "+1", "0"], "charges_left_out_as_too_large_for_the_cell": ["+6", "+5"], "site": "4 of 6", "place_angstrom": [2.43, 5.2, 8.12], "the_host_cells_atoms_by_number_of_bonds_in_r2scan": {"Hf": {"5": 1, "6": 12, "7": 23}, "O": {"2": 1, "3": 48, "4": 23}}, "structure_before_relaxing_made_from_the_r2scan_host": {"lattice_angstrom": [[10.731, 0.354, -0.204], [0.352, 11.184, -0.263], [-0.196, -0.263, 11.079]], "positions_angstrom": {"Hf1": [8.15, 4.39, 10.36], "Hf2": [6.52, 8.17, 0.96], "Hf3": [5.05, 9.75, 4.28], "Hf4": [5.68, 4.62, 1.51], "Hf5": [9.13, 2.59, 6.93], "Hf6": [9.93, 0.0, 9.22], "Hf7": [9.82, 0.9, 3.98], "Hf8": [9.76, 9.43, 1.29], "Hf9": [4.0, 7.22, 2.78], "Hf10": [4.37, 0.43, 7.4], "Hf11": [1.1, 4.89, 3.71], "Hf12": [6.21, 9.71, 9.57], "Hf13": [2.88, 9.16, 7.96], "Hf14": [6.88, 1.65, 9.15], "Hf15": [8.8, 4.62, 2.67], "Hf16": [0.75, 5.02, 8.54], "Hf17": [2.84, 2.95, 1.49], "Hf18": [4.22, 3.53, 9.6], "Hf19": [8.93, 1.56, 1.19], "Hf20": [5.09, 0.73, 1.25], "Hf21": [7.72, 10.66, 6.11], "Hf22": [0.79, 6.07, 0.69], "Hf23": [3.02, 6.62, 5.92], "Hf24": [1.5, 8.84, 3.81], "Hf25": [3.48, 6.77, 10.52], "Hf26": [1.32, 0.41, 6.57], "Hf27": [8.81, 7.66, 9.38], "Hf28": [3.44, 3.35, 5.3], "Hf29": [8.58, 8.11, 4.08], "Hf30": [6.67, 1.88, 3.67], "Hf31": [6.2, 4.93, 4.94], "Hf32": [9.03, 5.56, 6.01], "Hf33": [1.25, 0.03, 1.23], "Hf34": [10.7, 8.42, 6.75], "Hf35": [1.67, 1.64, 9.66], "Hf36": [5.88, 6.75, 8.15], "O37": [5.63, 9.95, 0.49], "O38": [5.1, 6.67, 1.01], "O39": [7.47, 6.11, 9.5], "O40": [10.81, 1.42, 2.28], "O41": [2.19, 3.48, 8.79], "O42": [7.95, 0.95, 5.09], "O43": [9.07, 11.05, 2.36], "O44": [10.54, 1.93, 5.62], "O45": [8.76, 2.49, 3.21], "O46": [7.03, 6.04, 6.59], "O47": [2.13, 6.72, 3.82], "O48": [0.91, 9.97, 7.49], "O49": [4.83, 2.74, 2.04], "O50": [7.5, 5.55, 1.09], "O51": [7.88, 6.13, 4.14], "O52": [3.53, 10.28, 5.97], "O53": [2.49, 0.38, 8.3], "O54": [5.38, 7.78, 9.98], "O55": [5.5, 0.1, 5.78], "O56": [1.67, 4.58, 1.75], "O57": [1.22, 2.21, 0.44], "O58": [6.34, -0.13, 8.14], "O59": [2.55, 7.16, 1.2], "O60": [5.06, 2.26, 8.2], "O61": [8.18, 8.28, 2.1], "O62": [4.12, 7.58, 7.42], "O63": [6.98, 1.55, 1.65], "O64": [10.22, 4.3, 7.11], "O65": [2.44, 3.2, 3.6], "O66": [2.91, 1.73, 6.24], "O67": [9.73, 9.28, 8.5], "O68": [1.78, 5.71, 10.11], "O69": [10.23, 11.03, 0.0], "O70": [3.05, 0.75, 1.72], "O71": [9.72, 6.76, 7.74], "O72": [7.91, 3.78, 5.74], "O73": [10.1, 5.19, 10.02], "O74": [3.5, 1.85, 10.62], "O75": [8.49, 0.78, 7.7], "O76": [9.36, 9.54, 5.64], "O77": [4.84, 5.41, 3.28], "O78": [4.58, 10.01, 8.48], "O79": [1.73, 8.3, 5.84], "O80": [1.09, 10.66, 4.57], "O81": [3.34, 9.27, 3.18], "O82": [6.86, 3.97, 3.11], "O83": [3.91, 4.5, 0.41], "O84": [5.89, 0.49, 10.49], "O85": [5.64, 8.46, 2.71], "O86": [1.08, 9.51, 1.84], "O87": [5.39, 2.95, 4.89], "O88": [10.1, 4.61, 4.29], "O89": [6.19, 3.38, 10.49], "O90": [7.15, 8.39, 8.21], "O91": [10.33, 7.99, -0.09], "O92": [2.65, 8.36, 9.71], "O93": [4.42, 7.64, 4.81], "O94": [6.98, 9.12, 4.89], "O95": [10.78, 1.75, 8.21], "O96": [1.06, -0.29, 10.27], "O97": [4.49, 5.06, 6.08], "O98": [8.91, 12.51, 9.95], "O99": [8.02, 9.16, -0.31], "O100": [4.52, 5.47, 9.13], "O101": [-0.42, 8.39, 3.39], "O102": [1.52, 6.6, 7.56], "O103": [5.43, 0.21, 3.24], "O104": [2.0, 4.79, 5.6], "O105": [8.94, 3.34, 11.97], "O106": [10.29, 6.02, 2.15], "O107": [8.04, 3.32, 8.59], "O108": [10.03, 7.14, 5.25], "Ru109": [2.43, 5.2, 8.12]}}, "gap_in_hse06_ev": 5.55, "gap_in_r2scan_ev": 4.42, "levels": [{"charges": "+4/+3", "above_valence_edge_in_hse06_ev": 1.35, "below_conduction_edge_in_hse06_ev": 4.2, "above_valence_edge_in_r2scan_ev": 0.82}, {"charges": "+3/+2", "above_valence_edge_in_hse06_ev": 2.12, "below_conduction_edge_in_hse06_ev": 3.43, "above_valence_edge_in_r2scan_ev": 1.48}, {"charges": "+2/+1", "above_valence_edge_in_hse06_ev": 3.35, "below_conduction_edge_in_hse06_ev": 2.2, "above_valence_edge_in_r2scan_ev": 2.49}, {"charges": "+1/0", "above_valence_edge_in_hse06_ev": 3.6, "below_conduction_edge_in_hse06_ev": 1.95, "above_valence_edge_in_r2scan_ev": 2.72}], "vertical_levels": [{"from_charge": "+4", "to_charge": "+3", "above_valence_edge_in_hse06_ev": 2.29, "below_conduction_edge_in_hse06_ev": 3.26}, {"from_charge": "+3", "to_charge": "+4", "above_valence_edge_in_hse06_ev": 0.37, "below_conduction_edge_in_hse06_ev": 5.18}, {"from_charge": "+3", "to_charge": "+2", "above_valence_edge_in_hse06_ev": 3.05, "below_conduction_edge_in_hse06_ev": 2.5}, {"from_charge": "+2", "to_charge": "+3", "above_valence_edge_in_hse06_ev": 1.2, "below_conduction_edge_in_hse06_ev": 4.35}, {"from_charge": "+2", "to_charge": "+1", "above_valence_edge_in_hse06_ev": 4.92, "below_conduction_edge_in_hse06_ev": 0.63}, {"from_charge": "+1", "to_charge": "+2", "above_valence_edge_in_hse06_ev": 2.18, "below_conduction_edge_in_hse06_ev": 3.37}, {"from_charge": "0", "to_charge": "+1", "above_valence_edge_in_hse06_ev": 2.34, "below_conduction_edge_in_hse06_ev": 3.21}], "u_by_charge_in_hse06_ev": {"+3": 0.76, "+2": 1.23, "+1": 0.26}, "states_in_hse06": [{"charge": "+4", "unpaired_electrons": 2, "carriers": "on or beside the defect", "lowest_of_the_charges_tried_at_fermi_levels": "below 1.35 eV", "formation_energy_in_r2scan_ev": -3.18, "correction_included_in_hse06_ev": 2.42, "bonds_of_the_added_Ru": "O at 1.89, O at 1.99, O at 2.03, O at 2.10, O at 2.13, O at 2.15 Å", "atoms_with_most_spin": [{"atom": "Ru109", "spin": 1.54}, {"atom": "O97", "spin": 0.2, "from_the_added_atom_angstrom": 1.9, "bonds": "Ru at 1.89, Hf at 2.18, Hf at 2.27, Hf at 2.71 Å"}, {"atom": "O66", "spin": 0.1, "from_the_added_atom_angstrom": 2.0, "bonds": "Ru at 2.03, Hf at 2.12, Hf at 2.22, Hf at 2.46 Å"}], "unpaired_electrons_tried_in_either_method": [0, 2, 4], "starts": {"HSE06": 1, "r²SCAN": 17}, "largest_force_ev_per_angstrom": 0.01, "relaxed_positions_of_atoms_that_moved_over_0.15_angstrom": {"Hf2": [6.41, 8.37, 1.02], "Hf3": [4.95, 9.44, 4.55], "Hf4": [5.63, 4.77, 1.66], "Hf11": [1.2, 4.75, 3.79], "Hf17": [2.69, 3.24, 1.25], "Hf18": [4.36, 3.64, 9.58], "Hf20": [5.02, 0.98, 1.05], "Hf24": [1.37, 8.74, 3.96], "Hf28": [3.64, 1.89, 3.85], "Hf30": [6.82, 1.92, 3.65], "Hf33": [1.26, -0.17, 1.28], "Hf35": [1.66, 1.84, 9.52], "O37": [5.64, 10.2, 0.53], "O40": [10.85, 1.43, 2.09], "O41": [2.5, 3.56, 8.27], "O47": [2.09, 6.69, 4.0], "O49": [4.58, 2.92, 2.16], "O50": [7.49, 5.38, 1.13], "O53": [2.57, 0.71, 8.16], "O54": [5.33, 7.92, 10.05], "O56": [2.16, 5.03, 1.99], "O57": [1.29, 3.45, -0.18], "O59": [2.55, 7.34, 1.15], "O60": [4.98, 2.38, 7.88], "O65": [2.04, 2.94, 3.29], "O66": [2.95, 1.67, 5.85], "O70": [2.92, 0.96, 1.82], "O73": [9.96, 5.44, 9.99], "O77": [4.92, 5.54, 3.38], "O79": [1.77, 8.29, 5.99], "O81": [3.22, 9.18, 3.38], "O83": [4.06, 4.58, 0.33], "O84": [5.82, 0.62, 10.35], "O85": [5.47, 8.58, 2.76], "O86": [1.01, 9.46, 2.0], "O87": [4.99, 3.05, 4.91], "O89": [6.25, 3.32, 10.24], "O93": [4.45, 7.52, 4.94], "O96": [1.02, 0.16, 10.41], "O97": [4.63, 5.06, 6.54], "O98": [8.84, 12.3, 9.89], "O102": [1.47, 6.47, 7.49], "O103": [5.16, 0.68, 3.25], "O104": [2.39, 4.56, 5.52], "O106": [10.44, 5.67, 2.04], "O107": [8.2, 3.28, 8.6], "Ru109": [3.67, 3.44, 6.54]}}, {"charge": "+3", "unpaired_electrons": 1, "carriers": "on or beside the defect", "lowest_of_the_charges_tried_at_fermi_levels": "above 1.35 eV and below 2.12 eV", "formation_energy_in_r2scan_ev": -2.36, "correction_included_in_hse06_ev": 1.56, "bonds_of_the_added_Ru": "O at 1.99, O at 2.04, O at 2.10, O at 2.15, O at 2.19, O at 2.25 Å", "atoms_with_most_spin": [{"atom": "Ru109", "spin": 0.85}], "other_minima": [{"uncorrected_energy_over_this_in_hse06_ev": 0.92, "unpaired_electrons": 5}], "unpaired_electrons_tried_in_either_method": [1, 3, 5], "starts": {"HSE06": 2, "r²SCAN": 19}, "largest_force_ev_per_angstrom": 0.018, "relaxed_positions_of_atoms_that_moved_over_0.15_angstrom": {"Hf2": [6.4, 8.37, 1.01], "Hf3": [4.95, 9.47, 4.53], "Hf4": [5.63, 4.77, 1.64], "Hf11": [1.22, 4.76, 3.79], "Hf17": [2.7, 3.25, 1.25], "Hf18": [4.34, 3.64, 9.55], "Hf20": [5.01, 0.98, 1.06], "Hf24": [1.38, 8.74, 3.98], "Hf28": [3.63, 1.92, 3.89], "Hf33": [1.24, -0.15, 1.29], "Hf35": [1.67, 1.84, 9.53], "O37": [5.62, 10.19, 0.53], "O40": [10.83, 1.43, 2.1], "O41": [2.45, 3.55, 8.36], "O47": [2.11, 6.7, 4.01], "O49": [4.59, 2.92, 2.16], "O50": [7.5, 5.4, 1.12], "O53": [2.55, 0.69, 8.15], "O54": [5.33, 7.91, 10.05], "O56": [2.16, 5.03, 1.98], "O57": [1.26, 3.4, -0.14], "O59": [2.55, 7.35, 1.15], "O60": [5.01, 2.35, 7.93], "O65": [2.03, 2.95, 3.28], "O66": [2.92, 1.56, 5.8], "O70": [2.91, 0.97, 1.82], "O73": [9.96, 5.41, 10.0], "O77": [4.93, 5.55, 3.37], "O78": [4.51, 10.13, 8.55], "O79": [1.77, 8.29, 6.0], "O81": [3.21, 9.2, 3.37], "O83": [4.05, 4.58, 0.32], "O84": [5.85, 0.6, 10.38], "O85": [5.46, 8.59, 2.74], "O86": [1.01, 9.47, 2.0], "O87": [5.05, 3.04, 4.93], "O89": [6.24, 3.32, 10.26], "O92": [2.52, 8.45, 9.71], "O96": [1.02, 0.14, 10.41], "O97": [4.72, 5.21, 6.51], "O98": [8.85, 12.33, 9.89], "O102": [1.49, 6.42, 7.46], "O103": [5.13, 0.68, 3.26], "O104": [2.46, 4.55, 5.48], "O106": [10.43, 5.68, 2.05], "Ru109": [3.72, 3.42, 6.51]}}, {"charge": "+2", "unpaired_electrons": 0, "carriers": "on or beside the defect", "lowest_of_the_charges_tried_at_fermi_levels": "above 2.12 eV and below 3.35 eV", "formation_energy_in_r2scan_ev": -0.88, "correction_included_in_hse06_ev": 0.85, "bonds_of_the_added_Ru": "O at 2.08, O at 2.12, O at 2.19, O at 2.19, O at 2.26, O at 2.34 Å", "other_minima": [{"uncorrected_energy_over_this_in_hse06_ev": 0.21, "unpaired_electrons": 2}, {"uncorrected_energy_over_this_in_hse06_ev": 0.4, "unpaired_electrons": 4}], "unpaired_electrons_tried_in_either_method": [0, 2, 4], "starts": {"HSE06": 5, "r²SCAN": 26}, "largest_force_ev_per_angstrom": 0.013, "relaxed_positions_of_atoms_that_moved_over_0.15_angstrom": {"Hf2": [6.41, 8.36, 1.01], "Hf3": [4.95, 9.48, 4.54], "Hf4": [5.65, 4.77, 1.61], "Hf11": [1.24, 4.77, 3.81], "Hf17": [2.71, 3.24, 1.26], "Hf18": [4.33, 3.62, 9.52], "Hf20": [5.02, 0.97, 1.09], "Hf23": [3.06, 6.5, 6.01], "Hf24": [1.39, 8.74, 3.98], "Hf28": [3.67, 1.97, 3.94], "Hf30": [6.79, 1.98, 3.71], "Hf33": [1.25, -0.14, 1.29], "Hf35": [1.66, 1.84, 9.55], "O37": [5.61, 10.18, 0.54], "O40": [10.83, 1.44, 2.11], "O41": [2.38, 3.55, 8.43], "O46": [7.15, 6.14, 6.53], "O47": [2.11, 6.73, 3.98], "O49": [4.61, 2.93, 2.15], "O52": [3.59, 10.16, 6.08], "O53": [2.54, 0.69, 8.15], "O54": [5.32, 7.9, 10.05], "O56": [2.15, 5.03, 1.98], "O57": [1.24, 3.34, -0.08], "O59": [2.55, 7.35, 1.15], "O60": [5.1, 2.32, 8.0], "O65": [2.05, 2.95, 3.28], "O66": [2.93, 1.51, 5.8], "O70": [2.92, 0.97, 1.8], "O73": [9.97, 5.4, 10.0], "O77": [4.94, 5.55, 3.35], "O78": [4.5, 10.16, 8.58], "O79": [1.77, 8.29, 6.0], "O81": [3.22, 9.22, 3.37], "O83": [4.04, 4.59, 0.3], "O85": [5.47, 8.59, 2.75], "O86": [1.02, 9.47, 2.0], "O87": [5.15, 3.02, 4.9], "O89": [6.23, 3.32, 10.32], "O96": [1.02, 0.1, 10.41], "O97": [4.76, 5.26, 6.51], "O98": [8.88, 12.36, 9.91], "O102": [1.5, 6.41, 7.47], "O103": [5.12, 0.69, 3.28], "O104": [2.47, 4.6, 5.43], "O106": [10.42, 5.72, 2.05], "Ru109": [3.76, 3.4, 6.54]}}, {"charge": "+1", "unpaired_electrons": 1, "carriers": "on or beside the defect", "lowest_of_the_charges_tried_at_fermi_levels": "above 3.35 eV and below 3.60 eV", "formation_energy_in_r2scan_ev": 1.61, "correction_included_in_hse06_ev": 0.35, "bonds_of_the_added_Ru": "O at 2.11, O at 2.12, O at 2.26, O at 2.34, O at 2.47 Å", "atoms_with_most_spin": [{"atom": "Ru109", "spin": 0.89}], "other_minima": [{"uncorrected_energy_over_this_in_hse06_ev": 0.15, "unpaired_electrons": 3}], "unpaired_electrons_tried_in_either_method": [1, 3, 5], "starts": {"HSE06": 3, "r²SCAN": 24}, "largest_force_ev_per_angstrom": 0.033, "relaxed_positions_of_atoms_that_moved_over_0.15_angstrom": {"Hf2": [6.44, 8.33, 1.01], "Hf3": [4.96, 9.43, 4.58], "Hf11": [1.25, 4.74, 3.81], "Hf17": [2.74, 3.08, 1.33], "Hf20": [5.1, 0.93, 1.12], "Hf23": [3.02, 6.5, 6.03], "Hf28": [3.85, 1.91, 4.03], "Hf30": [6.91, 1.98, 3.63], "O37": [5.61, 10.12, 0.55], "O41": [2.1, 3.52, 8.93], "O49": [4.67, 2.87, 2.12], "O52": [3.59, 10.09, 6.15], "O53": [2.52, 0.71, 8.14], "O56": [1.75, 4.73, 1.8], "O60": [5.1, 2.29, 8.05], "O63": [6.98, 1.69, 1.59], "O65": [2.29, 2.98, 3.4], "O66": [2.95, 1.42, 5.8], "O70": [3.04, 0.86, 1.9], "O78": [4.43, 10.19, 8.66], "O81": [3.3, 9.21, 3.36], "O93": [4.47, 7.51, 4.92], "O97": [4.76, 5.27, 6.47], "O103": [5.3, 0.65, 3.25], "O104": [2.33, 4.64, 5.53], "Ru109": [3.74, 3.41, 6.52]}}, {"charge": "0", "unpaired_electrons": 2, "carriers": "on or beside the defect", "lowest_of_the_charges_tried_at_fermi_levels": "above 3.60 eV", "formation_energy_in_r2scan_ev": 4.33, "bonds_of_the_added_Ru": "O at 2.06, O at 2.12, O at 2.25 Å", "atoms_with_most_spin": [{"atom": "Ru109", "spin": 1.75}], "other_minima": [{"uncorrected_energy_over_this_in_hse06_ev": 0.27, "unpaired_electrons": 2}, {"uncorrected_energy_over_this_in_hse06_ev": 0.84, "unpaired_electrons": 2, "carriers": "some trapped elsewhere in the film"}], "unpaired_electrons_tried_in_either_method": [0, 2, 4], "starts": {"HSE06": 3, "r²SCAN": 20}, "largest_force_ev_per_angstrom": 0.023, "relaxed_positions_of_atoms_that_moved_over_0.15_angstrom": {"Hf2": [6.46, 8.31, 0.97], "Hf3": [4.99, 9.46, 4.53], "Hf13": [2.77, 9.02, 8.34], "Hf16": [1.01, 5.18, 8.21], "Hf17": [2.72, 3.09, 1.37], "Hf20": [5.09, 0.93, 1.13], "Hf23": [2.97, 6.71, 6.06], "Hf24": [1.47, 8.65, 3.6], "Hf25": [3.49, 6.65, 10.64], "Hf26": [1.47, 0.02, 6.33], "Hf28": [3.81, 1.89, 3.99], "Hf30": [6.87, 1.94, 3.66], "O37": [5.62, 10.11, 0.57], "O44": [10.56, 1.62, 5.76], "O47": [2.26, 6.61, 3.85], "O49": [4.68, 2.85, 2.1], "O52": [3.56, 9.96, 6.2], "O53": [2.42, 0.81, 7.98], "O55": [5.46, -0.05, 5.78], "O62": [4.13, 7.61, 7.6], "O66": [3.03, 1.17, 5.61], "O67": [9.64, 9.35, 8.4], "O70": [3.0, 0.93, 2.03], "O73": [9.99, 5.22, 10.16], "O76": [9.42, 9.7, 5.5], "O78": [4.37, 10.21, 8.71], "O79": [1.53, 8.28, 5.59], "O80": [1.15, 10.56, 4.27], "O92": [2.72, 8.37, 10.12], "O94": [7.01, 9.01, 4.99], "O95": [10.56, 1.86, 8.54], "O96": [1.18, -0.36, 10.2], "O100": [4.68, 5.47, 9.29], "O102": [1.61, 7.19, 7.78], "O103": [5.28, 0.59, 3.27], "O104": [1.5, 5.22, 5.93], "O108": [9.86, 7.2, 5.25], "Ru109": [3.05, 4.01, 7.04]}}]}